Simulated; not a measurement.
{"formula": "Pb2O3", "space_group": "P2_1/c", "property": "point defect", "of": {"defect": "C on O's site", "site": ["O", "4e", 0.0629, 0.0697, 0.3584]}, "method": {"name": "r²SCAN supercell at one k-point, searched from several starting structures in PBEsol, corrected for its size, and set against HSE06's band edges", "program": "VASP 6.6.1, with our DFT code for the band edges and the permittivity, and pydefect 0.10.1 for the correction", "known_error": "Twenty-four acceptors' levels were 0.26 eV from measured ones on average, and mostly too deep; formation energies were 0.5 eV off for Schottky and Frenkel pairs, nearly all in halides, and a like calculation of neutral oxygen vacancies was 0.8 eV off."}, "notes": ["The remaining notes are on the crystal's structure and ground state.", "The gap in r²SCAN is typically 20 to 30% too narrow, by our tests."], "caution": "Some of these results are doubtful; see the notes after them.", "structure": {"cell": {"a": 7.601, "b": 5.673, "c": 7.879, "beta": 113.02}, "sites": [["Pb", "4e", 0.0871, 0.2457, 0.1165], ["Pb", "4e", 0.3876, 0.7423, 0.8499], ["O", "4e", 0.0629, 0.0697, 0.3584], ["O", "4e", 0.1907, 0.5899, 0.551], ["O", "4e", 0.3677, 0.1272, 0.7621]], "relaxed_in": "r²SCAN", "starting_structure": "a calculated one from the Materials Project"}, "values": {"host_band_gap_eV": 2.0, "stable_charges": [4, 3, 2, 0, -1, -2], "further_charges_may_be_stable": true, "transition_levels": [{"charges": "+4/+3", "above_valence_band_eV": 0.41, "below_conduction_band_eV": 1.58}, {"charges": "+3/+2", "above_valence_band_eV": 0.58, "below_conduction_band_eV": 1.41}, {"charges": "+2/0", "above_valence_band_eV": 1.15, "below_conduction_band_eV": 0.84}, {"charges": "0/-1", "above_valence_band_eV": 1.18, "below_conduction_band_eV": 0.82}, {"charges": "-1/-2", "above_valence_band_eV": 1.27, "below_conduction_band_eV": 0.73}], "formation_energy_with_fermi_level_at_valence_band_top_eV": {"+4": 6.31, "+3": 6.72, "+2": 7.3, "0": 9.61, "-1": 10.78, "-2": 12.05}, "formation_energy_with_fermi_level_in_mid_gap_eV": 9.3, "growth_for_these_energies": {"chemical_potentials_from_elements_at_0_K_eV": {"C": -4.32, "O": -0.26}, "in_equilibrium_with": ["the phases into which the crystal would decompose, in its place", "solid Pb₃O₄ from the Materials Project", "solid PbCO₃ from the Materials Project"]}, "unpaired_electrons": {"+4": 0, "+3": 1, "+2": 0, "0": 0, "-1": 1, "-2": 0}, "capture_of_a_carrier": {"charge_before": -1, "captures": "hole", "zero_phonon_line_eV": 1.17, "relaxation_energy_eV": 0.41, "mean_phonon_energy_meV": 54, "huang_rhys_factor": null, "classical_barrier_to_nonradiative_capture_eV": 0.35, "emission_peak_if_radiative_eV": 0.76, "emission_width_at_300_K_eV": 0.4}}, "ground_state": {"method": "r²SCAN", "program": "our DFT code", "energy_above_hull_meV_per_atom": 9, "magnetic_order": "none"}, "notes_on_the_results": {"notes": ["Charges from +4 to −2 were calculated, in a supercell of 60 atoms whose images lie 9.5 Å apart. There, at one mean-value k-point, away from Γ, VASP relaxed 22 defect structures with PBEsol, and then, with r²SCAN, the best at each charge that the defect held. A relaxation stops, often at its first step in the second functional, once it is predicted to gain under 4 meV more in the first or 8 meV in the second, and that gain is counted. One that runs out of steps may have up to 50 meV left. The size correction (after Kumagai and Oba) uses a static permittivity of 21 to 34 by axis. Of three sites it is on the one that is lowest at a charge of −2, by 0.62 and 1.11 eV in PBEsol. Its other charges were started only there, and on another site its levels may differ.", "Aligned by the mean electrostatic potential, HSE06's valence-band top lies 0.42 eV below r²SCAN's, and its conduction-band bottom 0.18 eV above r²SCAN's, whose gap is 1.40 eV with the supercell's settings. These values leave out spin–orbit coupling, which narrows the ground state's gap by 0.02 eV. Unless it is said below, a deep level stays put while those edges move, so its depth changes by that edge's shift.", "The level (+2/0) is where those two charges cross, but the charge +1 may be stable between them, since the search for a trapped electron found only one that has at most a quarter of its orbital on any one atom, and whose depth this method can't give. Such a carrier can still be a small polaron that one atom shares with its neighbours. By r²SCAN or r²SCAN+rVV10, with the self-interaction taken out, most that we examined had over two thirds of their orbital on seven atoms. The charge of 0 may not be stable at all, since the state at a charge of +1 may lie lower.", "At a charge of −2, it has 1 O at 1.19 Å, where O had 3 Pb at 2.22 Å (of which 3 Pb are now 2.46 to 4.65 Å away), and lies 2.6 Å off the site. At a charge of −1, with one unpaired electron and 78% of the atoms' spin on four O and one Pb, it has 1 O at 1.18 Å, where O had 3 Pb at 2.22 Å (of which 3 Pb are now 2.46 to 4.79 Å away), and lies 2.6 Å off the site. At a charge of 0, it has 1 O at 1.18 Å and 2 Pb at 2.24 to 2.27 Å, where O had 3 Pb at 2.22 Å (of which 1 Pb is now 3.97 Å away), and lies 2.1 Å off the site. At a charge of +2, it has 1 O at 1.18 Å and 2 Pb at 2.27 Å, where O had 3 Pb at 2.22 Å (of which 1 Pb is now 4.53 Å away), and lies 2.2 Å off the site, and one O atom has moved 0.7 Å off its site. At a charge of +3, with one unpaired electron and 71% of the atoms' spin on three O and one Pb, it has 1 O at 1.18 Å and 2 Pb at 2.30 Å, where O had 3 Pb at 2.22 Å (of which 1 Pb is now 4.58 Å away), and lies 2.2 Å off the site, and one O atom has moved 0.8 Å away from the defect's site.", "By these energies the crystal can't form from O₂ at 1000 K and 1 bar (−1.10 eV for O), so, of the growths that its competing phases allow, the one that needs the least of that gas is taken, whether or not it is the best. These energies put the crystal 9 meV per atom above its competing phases of other formulas, which is within the functional's error, so it is taken as level with them, which narrows the chemical potentials' range or fixes them.", "At a charge of −1 the defect can capture a hole from the valence-band top, which frees 1.17 eV. The atoms then move, by 9.0 amu^½ Å in mass-weighted distance, and give 0.41 eV to phonons, so the emission peaks at 0.76 eV. Of that relaxation, 0.19 eV is the correction for the cell's size, mostly for the ions' polarisation beyond it. The motion and its forces are only those within the cell. By the forces that set off that motion, the phonons' mean energy is 54 meV, and so the Huang–Rhys factor is 7.7. That makes the band 0.35 eV wide at half its height in the cold, and 0.40 eV at 300 K. The two states' parabolas cross 0.35 eV up, which is the classical barrier to capture without light. Any error in HSE06's gap passes into these energies. Stiff modes rule the phonons' mean energy, and far softer ones the atoms' motion, so that Huang–Rhys factor can't be trusted. The hole is taken from its band's edge, though by this method it first traps itself in this crystal, by perhaps 0.25 eV, which would lower the zero-phonon line by as much. In our tests in GaN, this method's emission peaks were 0.15 to 0.9 eV too low.", "At a charge of +4 at least one starting structure didn't settle, or rearranged the whole cell, and is left out.", "These further numbers aren't settled. A state at a charge of +1 isn't counted, since a carrier might trap itself more deeply. If it is counted, then by r²SCAN's own states, at +4, +3, +2, +1, 0, −1 and −2, the metastable (+2/+1) lies 0.70 eV below the conduction-band bottom. At a charge of +1 the search for a trapped electron found one that is bound by 0.79 eV, but only 22% of it lies on its leading atom. The distortion that traps the electron costs 0.70 eV, so that its light would peak at 0.50 eV.", "The level (+4/+3) lies inside r²SCAN's own valence band, and would leave the gap if it moved with that edge to HSE06's. The charges +3 and −1 are stable by 0.08 eV at most, which is within this method's error, so they may not all be stable. Its structure at a charge of +4 isn't described here, and may differ by bonds that are broken or made. At a charge of −2, −1, 0, +2 and +3 it has moved so far that it is really an interstitial beside a vacancy. Only the nearest neighbours are listed, so longer bonds may be left out.", "The remaining notes are on the crystal's structure and ground state.", "Learned potentials relaxed some other structures of this formula and put them higher, and DFT didn't calculate them, so one may still be lower."]}, "run_times": {"this_property": ["Our DFT code, r²SCAN single point (20 atoms, 36 k-points): 13 s on 4 vCPUs (AMD EPYC).", "Our DFT code, HSE06 single point with band energies (20 atoms, 75 k-points, bands at 2 k-points): 4.9 min on 16 vCPUs (AMD EPYC).", "Our DFT code, r²SCAN single point with band energies (20 atoms, 75 k-points, bands at 4 k-points): 28 s on 4 vCPUs (AMD EPYC).", "Our DFT code, r²SCAN DFPT Γ-point phonons, permittivity and Born charges with their ground state (20 atoms, 60 k-points, further k-points of its own for the field's response): 88 s on 16 vCPUs (AMD EPYC).", "pydefect, finite-size charge corrections, 33 runs: 2 to 6 s each on 4 vCPUs (AMD EPYC), summing to 1.7 min.", "Its runs, timed or not, include those on the perfect crystal, and any on an element, but not those behind its hull of competing phases."]}}